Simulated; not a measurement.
{"formula": "Ba3CaNp2O9", "space_group": "C2/m", "property": "effective masses", "method": {"name": "r²SCAN without spin–orbit coupling or phonons, as the bare bands' conductivity masses, averaged over each edge's carriers at 300 K", "program": "The DFT code and BoltzTraP2 26.3.1"}, "notes": ["A carrier's mass is the harmonic mean over directions.", "The distance to the next band is the least at one k-point, among the states within 0.1 eV of the edge.", "The moments are held in their order, which a real crystal may have lost at 300 K. Another order, even of nearly the same energy, can halve or double a heavy mass.", "Values are capped at 50 mₑ. A heavier mass is only rough, and the interpolation's noise can make it far too light.", "In reality an actinide's 5f bands are much changed by spin–orbit coupling and by correlation, which are left out, so the figures for any edge that is made of them are only a rough guide.", "Coordinates of k are in the reciprocal axes of the conventional cell.", "The remaining notes are on the crystal's structure and ground state.", "A partly filled 5f shell has several states in r²SCAN, and a calculation can end in one that is up to 0.1 eV per atom above the lowest, with another gap and another ranking of the magnetic orders. An order of the 5f electrons can distort a crystal far more here than it really does: in our tests it strained a cubic one by 3.5%.", "The ground state's moments on neptunium are the spins alone, without the orbital moments that spin–orbit coupling brings. The real moments on neptunium, and their order, may be quite different, or they may vanish.", "r²SCAN puts the filled 5f levels of neptunium too high and the empty ones too low, so the real gap may be much wider than r²SCAN's, as it was by 1.5 to 2 eV in our tests of three dioxides.", "With spin–orbit coupling a gap in r²SCAN is usually too narrow, so it needn't be nearer the real one than the gap without.", "r²SCAN can choose the wrong magnetic order, or give one to a crystal that really has none."], "caution": "Some of these results are doubtful; see the notes after them.", "values": {"electron_mass_mₑ": 13, "electron_masses_by_direction_mₑ": {"along b": 7.6, "along a": 13, "along c": "over 50"}, "electron_density_of_states_mass_mₑ": 9.9, "effective_density_of_conduction_states_at_300_K_per_cm3": 7.8e+20, "conduction_bottom_at": "zone-boundary point k = (0, 0, 0.5)", "distance_to_the_next_conduction_band_of_its_spin_eV": 0.02, "hole_mass_mₑ": 13, "hole_masses_by_direction_mₑ": {"along b": 8.5, "along a": 10, "along c": "over 50"}, "hole_density_of_states_mass_mₑ": 10, "effective_density_of_valence_states_at_300_K_per_cm3": 8.1e+20, "valence_top_at": "zone-boundary point k = (1, 0, 0)", "distance_to_the_next_valence_band_of_its_spin_eV": 0.58}, "structure": {"cell": {"a": 10.715, "b": 6.147, "c": 7.555, "beta": 90.15}, "sites": [["Ba", "2a", 0, 0, 0], ["Ba", "4i", 0.3396, 0, 0.3459], ["Ca", "2c", 0, 0, 0.5], ["Np", "4i", 0.3357, 0, 0.8314], ["O", "2b", 0, 0.5, 0], ["O", "4e", 0.25, 0.25, 0], ["O", "4i", 0.1848, 0, 0.6584], ["O", "8j", 0.0728, 0.264, 0.3161]], "relaxed_in": "r²SCAN", "starting_structure": "a calculated one from the Alexandria database"}, "ground_state": {"method": "r²SCAN", "program": "dft", "energy_above_hull_meV_per_atom": 45, "magnetic_order": "antiferromagnetic"}, "notes_on_the_results": {"notes": ["Electrons, whose edge lies at the zone-boundary point k = (0, 0, 0.5): 7.61 mₑ along b, 12.9 along a and 54 along c, with a harmonic mean of 13.2. Their density-of-states mass, with all bands and valleys, is 9.89 mₑ. At the edge's own wavevector, the next band of its spin lies 0.20 eV higher. Among the states within 0.1 eV of the edge, that vertical distance falls to about 0.02 eV.", "Holes, whose edge lies at the zone-boundary point k = (1, 0, 0): 8.51 mₑ along b, 10.5 along a and 70 along c, with a harmonic mean of 13.2. Their density-of-states mass, with all bands and valleys, is 10.1 mₑ. At the edge's own wavevector, the next band of its spin lies 0.69 eV lower. Among the states within 0.1 eV of the edge, that vertical distance falls to about 0.58 eV.", "The gap of these bands, 1.02 eV, is well under HSE06's, 3.02, so their edges may be other states than the real ones, or have other shapes.", "The remaining notes are on the crystal's structure and ground state.", "The crystal's relaxation began in space group P-3m1 with 15 atoms in the primitive cell, and didn't keep that symmetry.", "Against the structure on which the magnetic orders were first compared, the lowest one's relaxation shifts atoms by up to 0.17 Å."], "on_the_method": {"known_error": "We have no test on magnets or on bands as narrow as its electrons' and holes', whose masses depend strongly on the functional, and whose real carriers often hop as small polarons."}}, "run_times": {"this_property": ["r²SCAN single point with band energies, 4 runs (15 atoms, 144 k-points, spin-polarised): from 32 s (bands at 69 k-points) to 2.6 min (bands at 320 k-points) on 16 vCPUs, summing to 5.4 min.", "BoltzTraP2, band interpolation and Boltzmann transport (15 atoms, 10 bands, 161 irreducible k-points): 5 s on 4 vCPUs (AMD EPYC).", "Together these used 86 vCPU-minutes."]}}